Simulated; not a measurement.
{"formula": "SrIF", "space_group": "P4/nmm", "property": "relaxed structure and formation energy", "method": {"name": "r²SCAN+rVV10", "program": "dft", "known_error": "On layered crystals in our tests, it missed measured formation enthalpies by 0.08 eV per atom and volumes by 1.9% on average; but in 131 F-rich crystals, r²SCAN+rVV10, mostly without a U, made every volume smaller than the measured one, by 6% on average. Its competing phases and elements may have used any of our builds. Put on one zero, their energies agreed within 0.13 meV per atom in nine of ten, but about one magnetic run in fifty ended in another state."}, "notes": ["A learned potential took the relaxation's first steps, and DFT finished it. No distortion of lower symmetry was looked for, except any that an order of spins or orbitals brings, so the crystal may be unstable against one.", "The values with spin–orbit coupling rest on a further run, with no atom moved. All the others leave it out.", "The hull is built from a list of measured and predicted phases of these elements, in the same method. Most of those were relaxed by a learned potential and then loosely by DFT, which in a few left the potential's cell as it was.", "The formation energy is relative to fcc Sr (ferromagnetic in r²SCAN+rVV10, unlike the real metal; the moments lower that metal by about 8 meV per Sr atom), solid I₂ and F₂ molecules.", "The relaxed crystal is itself among the listed phases, one from the Materials Project.", "The gap of a halide in r²SCAN+rVV10 is typically 25 to 35% too narrow, by our tests.", "With spin–orbit coupling a gap in r²SCAN+rVV10 is usually too narrow, so it needn't be nearer the real one than the gap without."], "caution": "Some of these results are doubtful; see the notes after them.", "values": {"formation_energy_eV_per_atom": -3.175, "energy_above_hull_meV_per_atom": 0, "cohesive_energy_eV_per_atom": 4.6, "band_gap_eV": 4.96, "gap_is_direct": true, "least_direct_gap_eV": 4.96, "density_g_per_cm3": 4.9, "volume_Å3_per_atom": 26.38, "magnetic_order": "none", "formation_energy_with_spin_orbit_eV_per_atom": -3.165, "band_gap_with_spin_orbit_eV": 4.63, "least_direct_gap_with_spin_orbit_eV": 4.63, "dimensions_of_bonding": 2, "is_polar": false, "nearest_neighbours_Å": {"Sr–F": 2.5, "Sr–I": 3.4}, "neighbours": {"Sr": "4 F at 2.50 Å and 4 I at 3.40 Å [SrF₄I₄ square antiprism; 1 more I at 4.24 Å]", "I": "4 Sr at 3.40 Å", "F": "4 Sr at 2.50 Å"}, "shortest_distances_of_other_pairs_Å": {"Sr–Sr": 4.0}, "lowest_mixture_of_other_formulas": [{"formula": "SrF2", "space_group": "Fm-3m", "share_of_atoms": 0.5, "formation_energy_eV_per_atom": -4.284, "structure_is_from": "the Materials Project"}, {"formula": "SrI2", "space_group": "Pnma", "share_of_atoms": 0.5, "formation_energy_eV_per_atom": -1.944, "structure_is_from": "the Materials Project"}], "energy_above_that_mixture_meV_per_atom": -61}, "structure": {"origin_choice": 2, "cell": {"a": 4.245, "c": 8.784}, "sites": [["Sr", "2c", 0.25, 0.25, 0.1505], ["I", "2c", 0.25, 0.25, 0.6682], ["F", "2a", 0.75, 0.25, 0]], "relaxed_in": "r²SCAN+rVV10", "before_relaxation": {"source": "a calculated one from the Materials Project", "space_group": "P4/nmm", "origin_choice": 2, "cell": {"a": 4.276, "c": 8.979}, "sites": [["Sr", "2c", 0.25, 0.25, 0.1478], ["I", "2c", 0.25, 0.25, 0.6734], ["F", "2a", 0.75, 0.25, 0]]}}, "notes_on_the_results": {"notes": ["Through its 4 I and 4 F, Sr shares faces with 4 Sr, edges with 4 Sr, and corners with 4 Sr.", "The strongest bonds, judged by their lengths, form layers, and the shortest contact between those is I–I at 4.21 Å.", "Learned potentials relaxed some other structures of this formula and put them higher, and DFT didn't calculate them, so one may still be lower. The nearest is in space group C2/m, and is estimated to lie about 10 meV per atom higher.", "No moments survive from a start with parallel spins.", "The band gap is direct, at Γ."]}, "run_times": {"relaxation_and_ground_state": ["r²SCAN+rVV10 single point, 2 runs (6 atoms): 4 s (75 k-points) and 6 s (64 k-points, spin-polarised) on 4 vCPUs.", "r²SCAN+rVV10 relaxation, 2 runs (6 atoms): 6 s (216 k-points, 2 steps) and 13 s (64 k-points, 6 steps) on 4 vCPUs (Intel Xeon).", "r²SCAN+rVV10 single point with band energies, 2 runs (6 atoms, 64 k-points): 7 s (bands at 63 k-points) and 7 s (bands at 3 k-points) on 4 vCPUs.", "r²SCAN+rVV10+SOC single point with band energies, 2 runs (6 atoms, 75 k-points): 7 s (bands at 10 k-points) and 8 s (with a search for the band edges over many further k-points) on 4 vCPUs (AMD EPYC 9R45).", "Together these used 3.9 vCPU-minutes."]}}